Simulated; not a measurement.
{"formula": "Ba4Cu3Ge20", "space_group": "Pm-3n", "property": "relaxed structure and ground state", "method": {"name": "PBE0", "program": "dft", "in_general": "The crystal is relaxed with density functional theory in a plane-wave PAW code, using PBE0, a hybrid functional with a quarter of exact exchange, with spin. DFT starts from a learned potential's guess (PET-MAD or PET-OMat) where that lies near the starting structure, and from the starting structure too where the guess goes far. A few collinear magnetic orders are tried wherever a moment survives, and the relaxation keeps the starting symmetry unless such an order lowers it. All this is at 0 K, for perfectly ordered crystals, without zero-point energy, spin–orbit coupling, a Hubbard U or long-range dispersion forces. Here r²SCAN relaxes each crystal first and searches its magnetic orders. PBE0 then relaxes it again on a coarser k-mesh, and its energy is corrected to the usual mesh by the change that r²SCAN shows between the two. In HSE06, where we tested it, that leaves an error of about 2 meV per atom in an insulator, and up to 20 in a metal. Where both functionals give a crystal no moments and a gap of over 0.15 eV, and r²SCAN shows that the coarser mesh displaces its structure, that is corrected in the same way."}, "notes": ["PBE0 began from r²SCAN's result, and ran on a coarser k-mesh. Its energy is corrected to the usual mesh by the change that r²SCAN shows between the two, which in a metal leaves it uncertain by 5 to 20 meV per atom."], "structure": {"cell": {"a": 10.707}, "sites": [["Ba", "2a", 0, 0, 0], ["Ba", "6c", 0.25, 0, 0.5], ["Cu", "6d", 0.25, 0.5, 0], ["Ge", "16i", 0.183, 0.183, 0.183], ["Ge", "24k", 0, 0.119, 0.3147]], "relaxed_in": "PBE0", "starting_structure": "a measured one from the Crystallography Open Database", "before_relaxation": {"space_group": "Pm-3n", "cell": {"a": 10.676}, "sites": [["Ba", "2a", 0, 0, 0], ["Ba", "6c", 0.25, 0, 0.5], ["Cu", "6d", 0.25, 0.5, 0], ["Ge", "16i", 0.1832, 0.1832, 0.1832], ["Ge", "24k", 0, 0.1194, 0.3148]]}}, "values": {"volume_Å3_per_atom": 22.73, "density_g_per_cm3": 5.93, "formation_energy_eV_per_atom": -0.291, "band_gap_eV": 0.0, "magnetic_order": "none"}, "measured": ["Measured at an unlisted temperature: a = 10.676 Å (Johnsen et al., Chemistry of Materials 18, 4633, 2006; COD 4002394). The relaxed volume is 0.9% larger. In the measured cell, the relaxed fractional coordinates put every atom within 0.01 Å of its measured place."], "notes_on_the_results": {"notes": ["Relaxed Ba₄Cu₃Ge₂₀: space group Pm-3n, 54 atoms in the primitive cell, 22.73 Å³ per atom, 5.93 g/cm³", "Neighbours: Ba1 has 20 Ge (8 at 3.39 and 12 at 3.60 Å). Ba2 has 20 Ge (8 at 3.57, 8 at 3.98 and 4 at 4.14 Å) and 4 Cu at 3.79 Å. Cu has 4 Ge at 2.43 Å and 4 Ba at 3.79 Å. Ge1 has 4 Ge (1 at 2.49 and 3 at 2.51 Å), 4 Ba (1 at 3.39 and 3 at 3.98 Å) and 3 Cu at 3.98 Å [9 more Ge at 3.92 to 4.03 Å]. Ge2 has 1 Cu at 2.43 Å, 3 Ge (2 at 2.51 and 1 at 2.55 Å) and 4 Ba (2 at 3.57, 1 at 3.60 and 1 at 4.14 Å) [7 more Ge at 3.97 to 4.03 Å].", "Formation energy: −0.291 eV per atom, from bcc Ba (space group Im-3m), fcc Cu (space group Fm-3m) and Ge (space group Fd-3m).", "Magnetism: no moments.", "r²SCAN had relaxed the crystal to 22.60 Å³ per atom.", "Band gap (PBE0): none, so it is a metal."]}, "run_times": {"this_calculation": ["The learned potential PET-MAD, first guess at the structure, which DFT may not use (54 atoms): 14 s on 4 vCPUs (AMD EPYC).", "r²SCAN single point, 3 runs (54 atoms): from 22 s to 64 s (both of those: 5×5×5 k-mesh) on 16 vCPUs, summing to 1.9 min.", "r²SCAN single point (54 atoms, 4 k-points): 25 s on 4 vCPUs (AMD EPYC).", "r²SCAN relaxation (54 atoms, 32 k-points, 4 steps): 24 s on 16 vCPUs (AMD EPYC).", "PBE0 relaxation (54 atoms, 4 k-points, 4 steps): 18 min on 32 vCPUs (Intel Xeon).", "Together these used 10 vCPU-hours."]}}